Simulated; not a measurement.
{"formula": "Ca3RuN3", "space_group": "P6_3/m", "property": "magnetic ordering temperature, exchange couplings and magnons", "method": {"name": "r²SCAN linear response, with a classical Monte Carlo", "program": "The DFT code and UppASD 6.0.2"}, "notes": ["The spins are turned slightly, with all the electrons free to relax, and the energy is mapped on E = −Σ J e·e over pairs of unit vectors, so a positive J favours parallel spins.", "The response is on a k-mesh of 192 points, with 292 empty bands and a smearing of 0.1 eV.", "The model leaves out anisotropy, which can hold a collinear order against a small gain.", "The Curie–Weiss temperature is much rougher than an ordering temperature, and can have the wrong sign where couplings compete.", "A coupling's neighbours are the number of such pairs that an atom of its first site has, on average.", "The remaining notes are on the crystal's structure and ground state.", "r²SCAN can give a metal moments that are too large, or that the real one lacks, and can choose the wrong order."], "caution": "Some of these results are doubtful; see the notes after them.", "values": {"neel_temperature_K": null, "mean_field_temperature_K": null, "curie_weiss_temperature_K": 14, "model_keeps_the_order": false, "magnon_bandwidth_meV": null, "mean_spins_with_what_they_induce_μB": {"Ru": 1.49}, "chief_couplings": [{"pair": "Ru–Ru", "distance_Å": 4.9, "neighbours": 2, "spins": "parallel", "J_meV": 11.6}, {"pair": "Ru–Ru", "distance_Å": 4.9, "neighbours": 4, "spins": "opposed", "J_meV": -3.2}, {"pair": "Ru–Ru", "distance_Å": 4.96, "neighbours": 2, "spins": "parallel", "J_meV": -4.6}, {"pair": "Ru–Ru", "distance_Å": 7.32, "neighbours": 4, "spins": "half opposed", "J_meV": 0.9}, {"pair": "Ru–Ru", "distance_Å": 7.32, "neighbours": 2, "spins": "opposed", "J_meV": 0.2}, {"pair": "Ru–Ru", "distance_Å": 8.56, "neighbours": 2, "spins": "parallel", "J_meV": -1.0}, {"pair": "Ru–Ru", "distance_Å": 8.56, "neighbours": 4, "spins": "opposed", "J_meV": 0.0}, {"pair": "Ru–Ru", "distance_Å": 8.81, "neighbours": 2, "spins": "parallel", "J_meV": 0.8}, {"pair": "Ru–Ru", "distance_Å": 8.81, "neighbours": 4, "spins": "parallel", "J_meV": 0.1}, {"pair": "Ru–Ru", "distance_Å": 8.84, "neighbours": 4, "spins": "parallel", "J_meV": 0.21}, {"pair": "Ru–Ru", "distance_Å": 8.84, "neighbours": 4, "spins": "opposed", "J_meV": -0.18}, {"pair": "Ru–Ru", "distance_Å": 8.84, "neighbours": 4, "spins": "opposed", "J_meV": -0.05}]}, "structure": {"cell": {"a": 7.323, "c": 4.96}, "sites": [["Ca", "6h", 0.36, 0.097, 0.25], ["Ru", "2c", "1/3", "2/3", 0.25], ["N", "6h", 0.104, 0.7126, 0.25]], "relaxed_in": "r²SCAN", "starting_structure": "a calculated one, made by putting other elements into a structure from the Materials Project or the Crystallography Open Database and relaxing it with the learned potential PET-OMat"}, "ground_state": {"method": "r²SCAN", "program": "dft", "energy_above_hull_meV_per_atom": 63, "magnetic_order": "antiferromagnetic"}, "notes_on_the_results": {"notes": ["With all its spins parallel, the crystal lies 17 meV per spin above this order in r²SCAN, which is far more than in the model. So its spins don't follow the model, and none of these values can be relied on.", "In this calculation it is a metal. The moment on N (0.15 μB) counts as induced, and not as a spin.", "All of one atom's couplings add up to: Ru +28.7 meV. In such a sum each counts as positive where it favours this order. The model fades them out between 7 and 14 Å, and each sum is of the faded ones, though the chief couplings are given whole. Pairs that the crystal's symmetry relates have different couplings in this order, which no Heisenberg model on a rigid lattice would give. One cause may be that the order strains the cell, so that the pairs' lengths differ from those listed by up to 0.08 Å. The couplings are therefore averaged, and then add up to: Ru −11.9 meV. In the model, parallel spins lie 7.8 meV per spin below this order, with the structure held.", "Cooled in UppASD, the model ends in a spiral or canted state, 14 meV per spin below this order. In that state the Ru–Ru pairs at 4.90 Å that are opposed in this order have a mean cosine of +0.42, and the Ru–Ru pairs at 4.96 Å that are parallel in this order have a mean cosine of −0.65. That is for the averaged couplings. With those that were calculated, a small turn lowers this order's energy.", "In a classical Monte Carlo (UppASD) the cooled state orders at 42 K, against 64 K in mean field. Since that state isn't the collinear order that was calculated, neither of its temperatures is given as a value. Couplings from small turns may not hold so far from the calculated order, so they suggest only that turning some spins would lower it.", "The remaining notes are on the crystal's structure and ground state.", "The crystal lies 63 meV per atom above another structure of this formula, one from Alexandria in space group Cmcm.", "In its magnetic order, a distortion strains the crystal by up to 0.4% and shifts atoms by up to 0.07 Å, which is averaged out in the structure that is given.", "The ground state leaves out spin–orbit coupling, which is strong on Ru, and can change or remove the moments, and with them the order and any gap."]}, "run_times": {"this_property": ["r²SCAN single point (28 atoms, 36 k-points, spin-polarised, light settings): 20 s on 16 vCPUs (AMD EPYC).", "r²SCAN single point with exchange couplings (28 atoms, 192 k-points, spin-polarised): 60 min on 32 vCPUs (AMD EPYC).", "UppASD, classical Heisenberg Monte Carlo temperature scan with the model's ground state (4 spins and 212 couplings per cell, supercells of some thousands of spins): 31 s on 16 vCPUs (AMD EPYC).", "Together these used 32 vCPU-hours."]}}